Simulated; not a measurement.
{"formula": "Cs2SrCl4", "space_group": "Pbam", "property": "effective masses", "method": {"name": "r²SCAN+rVV10 without spin–orbit coupling or phonons, as the bare bands' conductivity masses, averaged over each edge's carriers at 300 K", "program": "The DFT code and BoltzTraP2 26.3.1", "known_error": "We have no test on bands as narrow as its holes', whose masses depend strongly on the functional, and whose real carriers often hop as small polarons, while in our tests the electrons' masses of 12 semiconductors were 8% off HSE06's."}, "notes": ["A carrier's mass is the harmonic mean over directions.", "The distance to the next band is the least at one k-point, among the states within 0.1 eV of the edge.", "The remaining notes are on the crystal's structure and ground state.", "The gap of a halide in r²SCAN+rVV10 is typically 25 to 35% too narrow, by our tests."], "structure": {"cell": {"a": 8.53, "b": 13.259, "c": 4.567}, "sites": [["Cs", "4g", 0.07, 0.325, 0], ["Sr", "2b", 0, 0, 0.5], ["Cl", "4g", 0.2029, 0.0549, 0], ["Cl", "4h", 0.1395, 0.8058, 0.5]], "relaxed_in": "r²SCAN+rVV10", "starting_structure": "a calculated one from the Alexandria database"}, "values": {"electron_mass_mₑ": 0.54, "electron_masses_by_direction_mₑ": {"along c": 0.45, "along b": 0.58, "along a": 0.6}, "electron_density_of_states_mass_mₑ": 0.53, "effective_density_of_conduction_states_at_300_K_per_cm3": 9.7e+18, "conduction_bottom_at": "Γ", "distance_to_the_next_conduction_band_eV": 0.5, "hole_mass_mₑ": 6.6, "hole_masses_by_direction_mₑ": {"along c": 5.5, "along b": 6.3, "along a": 8.6}, "hole_density_of_states_mass_mₑ": 6.2, "effective_density_of_valence_states_at_300_K_per_cm3": 3.9e+20, "valence_top_at": "Γ", "distance_to_the_next_valence_band_eV": 0.0}, "ground_state": {"method": "r²SCAN+rVV10", "program": "dft", "energy_above_hull_meV_per_atom": 33, "magnetic_order": "none"}, "run_times": {"this_property": ["r²SCAN+rVV10 single point with band energies, 6 runs (14 atoms, 24 k-points): from 7 s (bands at 129 k-points) to 34 s (bands at 320 k-points) on 16 vCPUs, summing to 1.7 min.", "BoltzTraP2, band interpolation and Boltzmann transport (14 atoms, 14 bands, 288 irreducible k-points): 15 s on 4 vCPUs (Intel Xeon).", "Together these used 29 vCPU-minutes."]}}